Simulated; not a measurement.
{"formula": "LiTaO3", "space_group": "Pnma", "property": "point defect", "of": {"defect": "Mg on Li's site"}, "method": {"name": "HSE06 supercell at one k-point, with the atoms held where r²SCAN left them after a search in PBEsol, and corrected for its size", "program": "VASP 6.6.1, with our DFT code for the band gap and the permittivities, and pydefect 0.10.1 for the correction"}, "notes": ["Charges from +1 to −1 were calculated, in a supercell of 80 atoms whose images lie 9.9 Å apart. There, at one mean-value k-point, away from Γ, VASP relaxed ten defect structures with PBEsol, and then, with r²SCAN, the best at each charge that the defect held. A relaxation stops, often at its first step in the second functional, once it is predicted to gain under 4 meV more in the first or 8 meV in the second, and that gain is counted. One that runs out of steps may have up to 50 meV left. The size correction (after Kumagai and Oba) uses a static permittivity of 19 to 76 by axis.", "Only the nearest neighbours are listed, so longer bonds may be left out.", "A shallow level's depth isn't the hybrid's own, since the model takes its mass and permittivity from the study in r²SCAN. In such a compound of Ta, HSE06's gap may be too wide as well as too narrow, and the levels' depths err with it.", "The remaining notes are on the crystal's structure and ground state.", "In a wide-gap oxide of Ti, V, Nb, Ta, Mo or W, the gap in r²SCAN is typically 0 to 15% below the measured edge of absorption, by our tests."], "caution": "Some of these results are doubtful; see the notes after them.", "values": {"host_band_gap_eV": 4.24, "stable_charges": [1, 0], "further_charges_may_be_stable": true, "transition_levels": [{"charges": "+1/0", "above_valence_band_eV": 4.24, "below_conduction_band_eV": 0.0, "kind": "shallow donor"}]}, "structure": {"cell": {"a": 5.076, "b": 8.499, "c": 4.702}, "sites": [["Li", "4a", 0, 0, 0], ["Ta", "4c", 0.0564, 0.25, 0.4431], ["O", "4c", 0.3917, 0.25, 0.6924], ["O", "8d", 0.2022, 0.6023, 0.7068]], "relaxed_in": "r²SCAN", "starting_structure": "a calculated one from the Materials Project"}, "ground_state": {"method": "r²SCAN", "program": "our DFT code", "energy_above_hull_meV_per_atom": 111, "magnetic_order": "none"}, "notes_on_the_results": {"notes": ["VASP then ran HSE06 on two of the defect's structures and on the perfect cell, with the atoms held. Those are the states that were stable in r²SCAN or might become so, and the hybrid hasn't tested any other charge. The valence-band top is the perfect cell's highest level, moved by r²SCAN's step from its k-point to the true top, and the gap of 4.2 eV is HSE06's by our DFT code. These values leave out spin–orbit coupling, which hardly changes the ground state's gap.", "As the Fermi level rises through the gap, the defect's charge goes from +1 to 0. (+1/0) is shallow: no deeper state of its electron was found, and a hydrogen-like model with a calculated band mass of 1.1 free-electron masses binds it by under 0.01 eV. No negative state was found to be stable in the gap.", "Counting from the valence-band top, the study from r²SCAN's energies, in the same gap, has (+1/0) shallow, under 0.01 eV from the conduction-band bottom by a hydrogen-like model.", "At a charge of +1, it has 6 O at 1.97 to 2.16 Å, where Li had 4 O at 1.93 to 2.00 Å.", "In HSE06 some of the charge is in a band at a charge of 0, so that state is left out.", "At a charge of −1 the extra electrons spread widely from each of the search's usual starting structures that settled in PBEsol, whose conduction band lies too low. So four distorted starting structures were relaxed again at a k-point where that band lies 0.39 eV higher. None gave a settled structure with those electrons localised in the gap. A DX centre isn't ruled out.", "These further numbers aren't settled. A state at a charge of 0 isn't counted, since some of the charge is in a band. If it is counted, then by HSE06's own states, at +1 and 0, (+1/0) lies 0.01 eV inside the conduction band. The energy of so spread an electron depends on the cell. At its one k-point, the perfect crystal's lowest empty level lies 0.19 eV above the conduction-band bottom, and the electron gains up to 0.16 eV by exchange with itself.", "The remaining notes are on the crystal's structure and ground state.", "The crystal lies 111 meV per atom above another structure of this formula, a measured one (COD 2101846) in space group R3c."], "on_the_method": {"known_error": "Twenty donors' levels were 0.13 eV from measured ones on average, but the eight deeper than 0.1 eV were 0.3 off and the worst 1.2."}}, "run_times": {"this_property": ["Our DFT code, r²SCAN single point (20 atoms, 48 k-points): 11 s on 4 vCPUs (AMD EPYC).", "Our DFT code, HSE06 single point (20 atoms, 32 k-points): 26 s on 16 vCPUs (AMD EPYC).", "Our DFT code, r²SCAN single point with band energies (20 atoms, 108 k-points, bands at 4 k-points): 16 s on 4 vCPUs (Intel Xeon Platinum 8488C).", "Our DFT code, r²SCAN DFPT Γ-point phonons, permittivity and Born charges with their ground state (20 atoms, 48 k-points, 192-point k-mesh for the field's response in a reduced basis): 4.0 min on 16 vCPUs (AMD EPYC).", "pydefect, finite-size charge corrections, 15 runs: 2 to 3 s each on 4 vCPUs (AMD EPYC), summing to 34 s.", "Its runs, timed or not, include those on the perfect crystal, and the semilocal search for the defect's structures."]}}